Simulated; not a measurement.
{"formula": "Sr5Mg4Ga", "space_group": "P4/mmm", "property": "orbital make-up of the electronic states", "method": {"name": "r²SCAN, with Löwdin's projections of the states", "program": "our DFT code", "known_error": "In our tests on 61 crystals, our DFT code and VASP agreed within 0.05 eV on a centre and 1 point on a share nine times in ten, but another choice of orbitals often changes a share by 10 to 60% of itself, and typically moves a centre by 0.1 eV, or by 0.3 for an early metal's d and 0.7 for a metal's p."}, "notes": ["Our DFT code projects the states on free atoms' orbitals, made orthogonal by Löwdin's method, and our own script averages over energy, so counts and shares are approximate.", "A shell's centre is the mean energy of the middle 80% of its filled states, over all its element's atoms, and its marks are the means around their 10% and 90% points. Its count includes its share of the bonds, so a formally empty shell has one too.", "Energies are from the Fermi level, and states are counted down to −17 eV. A shell may have gaps between its marks, so its centre is a mean and needn't be a level. Weight in a distant band can pull a mark far out, and the centre too.", "Densities of states are of both spins, and are converged to about 5%, except beside narrow peaks and in dips. Those at the Fermi level are averaged over about 0.1 eV, so beside a steep edge they take in its tail.", "The rest of the states lies in shells that aren't named, such as most elements' outer s, or in no orbital, as between the atoms. Most metals' empty p shells aren't projected on, so their neighbours' counts and shares take in part of that weight.", "The empty d shell of Sr is projected on for the shares, and not for the counts.", "The d shell of Sr is wide enough to take in part of the neighbours' states, so its weight at the Fermi level can be too high."], "values": {"filled_shells": {"Ga 4s": {"electrons_per_atom": 1.7, "centre_eV": -5.61, "lower_mark_eV": -6.4, "upper_mark_eV": -3.3}, "Ga 4p": {"electrons_per_atom": 2.9, "centre_eV": -1.03, "lower_mark_eV": -2.4, "upper_mark_eV": -0.3}}, "states_at_the_fermi_level_per_eV_per_atom": 0.8, "mean_states_per_eV_per_atom_in_ranges_from_the_fermi_level": {"−1.5 to 0 eV": 0.66, "−0.3 to 0 eV": 0.77, "0 to 0.3 eV": 0.74, "0 to 1.5 eV": 0.64}, "shares_at_the_fermi_level_percent": {"Sr 4d": 56, "Ga 4p": 11, "the rest": 33}, "states_at_the_fermi_level_per_eV_per_atom_of_its_element": {"Sr 4d": 0.9, "Ga 4s": 0.024, "Ga 4p": 0.84}}, "structure": {"cell": {"a": 4.067, "c": 21.231}, "sites": [["Sr", "1a", 0, 0, 0], ["Sr", "2g", 0, 0, 0.2066], ["Sr", "2g", 0, 0, 0.4136], ["Mg", "2h", 0.5, 0.5, 0.1029], ["Mg", "2h", 0.5, 0.5, 0.3091], ["Ga", "1d", 0.5, 0.5, 0.5]], "relaxed_in": "r²SCAN", "starting_structure": "a calculated one from the Alexandria database"}, "ground_state": {"method": "r²SCAN", "program": "our DFT code", "energy_above_hull_meV_per_atom": 54, "magnetic_order": "none"}, "notes_on_the_results": {"notes": ["Within 1.5 eV of the Fermi level the density of states, per eV and atom and averaged over about 0.1 eV, is highest (0.97) at −0.40 eV. Within 1.5 eV of the Fermi level it is lowest (0.38) at the lower end of that range."]}, "run_times": {"this_property": ["Our DFT code, r²SCAN single point with density of states, 2 runs (10 atoms, 243 k-points, 1,024-point k-mesh for the density of states): 21 to 23 s each on 16 vCPUs (AMD EPYC).", "Of these, the runs added for the analysis of the shells (methods run: r²SCAN) used 5.6 vCPU-minutes.", "Of these, the runs added for the analysis of the Fermi level (methods run: r²SCAN) used 6.1 vCPU-minutes.", "A calculation may also rest on runs that weren't added for it."]}}